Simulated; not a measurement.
{"formula": "Cd2Sn2SbP3", "space_group": "C2", "property": "point defect", "of": {"defect": "O on P's site", "site": ["P", "2b", 0, 0.7672, 0.5]}, "method": {"name": "r²SCAN+rVV10 supercell at one k-point, searched from several starting structures in PBEsol, corrected for its size, and set against HSE06's band edges", "program": "VASP 6.6.1, with our DFT code for the band edges and the permittivity, and pydefect 0.10.1 for the correction"}, "notes": ["Charges from +1 to −1 were calculated, in a supercell of 48 atoms whose images lie 11.3 Å apart. There, at one mean-value k-point, away from Γ, VASP relaxed 13 defect structures with PBEsol, and then, with r²SCAN+rVV10, the best at each charge that the defect held. A relaxation stops, often at its first step in the second functional, once it is predicted to gain under 4 meV more in the first or 8 meV in the second, and that gain is counted. One that runs out of steps may have up to 50 meV left. The size correction (after Kumagai and Oba) uses a static permittivity of 13.3 to 14.7 by axis, from our DFT code's perturbation theory with r²SCAN. That functional gives this crystal a direct gap of only 0.48 eV, so the permittivity is a rough one, from a coarse k-mesh that avoids the points of high symmetry. Of two sites it is on the one that is lowest at a charge of +1, by 0.15 eV in PBEsol. Its other charges were started only there, and on another site its levels may differ.", "O₂ is taken as no richer than at 1000 K and 1 bar, and all else is at 0 K.", "Only the nearest neighbours are listed, so longer bonds may be left out."], "caution": "Some of these results are doubtful; see the notes after them.", "values": {"host_band_gap_eV": 0.8, "stable_charges": [1, -1], "further_charges_may_be_stable": true, "transition_levels": [{"charges": "+1/-1", "above_valence_band_eV": 0.45, "below_conduction_band_eV": 0.35}], "formation_energy_with_fermi_level_at_valence_band_top_eV": {"+1": 1.31, "0": 1.83, "-1": 2.22}, "formation_energy_with_fermi_level_in_mid_gap_eV": 1.72, "growth_for_these_energies": {"favours_the_defect": "most", "chemical_potentials_from_elements_at_0_K_eV": {"O": -3.3, "P": -0.27}, "in_equilibrium_with": ["the phases into which the crystal would decompose, in its place", "elemental Sn", "solid CdSnP₂ from the Materials Project", "solid CdSnSb₂ from the Materials Project", "solid CdSb from the Materials Project", "solid Cd₂P₂O₇ from the Materials Project"]}, "capture_of_a_carrier": {"charge_before": 0, "captures": "electron", "zero_phonon_line_eV": 0.42, "relaxation_energy_eV": 0.42, "mean_phonon_energy_meV": 18, "huang_rhys_factor": null, "classical_barrier_to_nonradiative_capture_eV": 0.0, "emission_peak_if_radiative_eV": null, "emission_width_at_300_K_eV": null}}, "structure": {"cell": {"a": 13.273, "b": 6.029, "c": 6.097, "beta": 116.65}, "sites": [["Cd", "4c", 0.1358, 0, 0.8632], ["Sn", "4c", 0.1286, 0.5332, 0.3909], ["Sb", "2a", 0, 0.2603, 0], ["P", "2b", 0, 0.7672, 0.5], ["P", "4c", 0.2505, 0.2739, 0.7393]], "relaxed_in": "r²SCAN+rVV10", "starting_structure": "a calculated one from the Open Quantum Materials Database"}, "ground_state": {"method": "r²SCAN+rVV10", "program": "our DFT code", "energy_above_hull_meV_per_atom": 25, "magnetic_order": "none"}, "notes_on_the_results": {"notes": ["Aligned by the mean electrostatic potential, HSE06's valence-band top lies 0.21 eV below r²SCAN+rVV10's, and its conduction-band bottom 0.14 eV above r²SCAN+rVV10's, whose gap is 0.46 eV with the supercell's settings. These values leave out spin–orbit coupling, which narrows the ground state's gap by 0.05 eV. Unless it is said below, a deep level stays put while those edges move, so its depth changes by that edge's shift.", "The level (+1/−1) takes more than one electron at once, but there the charge 0 lies 0.06 eV higher, so near that a negative U isn't shown.", "At a charge of +1, it has 2 Sn at 2.13 Å and 1 Cd at 2.37 Å, where P had 2 Sn at 2.52 Å and 2 Cd at 2.56 Å (of which 1 Cd is now 3.08 Å away), and lies 0.4 Å off the site. At a charge of −1, it has 2 Sn at 2.00 to 2.60 Å and 2 Cd at 2.23 to 2.60 Å, where P had 2 Sn at 2.52 Å and 2 Cd at 2.56 Å, and lies 0.6 Å off the site.", "These energies put the crystal 25 meV per atom above its competing phases of other formulas, which is within the functional's error, so it is taken as level with them, which narrows the chemical potentials' range or fixes them.", "At a charge of 0 the defect can capture an electron from the conduction-band bottom, which frees 0.42 eV. The atoms then move, by 10.0 amu^½ Å in mass-weighted distance, and give 0.42 eV to phonons, which is more than that, so it gives off no light. By the forces that set off that motion, the phonons' mean energy is 18 meV, and so the Huang–Rhys factor is 24. The two states' parabolas cross 0.00 eV up, which is the classical barrier to capture without light. Any error in HSE06's gap passes into these energies. This capture is at the level (0/−1), 0.39 eV above the valence-band top and 0.42 eV below the conduction-band bottom. That isn't among the levels above, since the state at a charge of 0 misses being stable by 0.06 eV where it comes nearest. In that state, with one unpaired electron and 47% of the atoms' spin on one Sn, one P and one O, it has 2 Sn at 2.10 to 2.30 Å and 2 Cd at 2.35 to 2.47 Å, where P had 2 Sn at 2.52 Å and 2 Cd at 2.56 Å, and lies 0.3 Å off the site. Stiff modes rule the phonons' mean energy, and far softer ones the atoms' motion, so that Huang–Rhys factor can't be trusted. In our tests in GaN, this method's emission peaks were 0.15 to 0.9 eV too low.", "Not every starting structure settled in the search for a distortion that traps an electron at a charge of +1, so a lower state at a charge of 0 may have been missed.", "The remaining notes are on the crystal's structure and ground state.", "In r²SCAN+rVV10, a gap as narrow as this crystal's is often half the real one, or less."], "on_the_method": {"known_error": "Twenty donors' levels were 0.15 eV from measured ones on average, but the seven deeper than 0.1 eV were 0.4 off and the worst 1.4; formation energies were 0.5 eV off for Schottky and Frenkel pairs, nearly all in halides, and a like calculation of neutral oxygen vacancies was 0.8 eV off."}}, "run_times": {"this_property": ["Our DFT code, r²SCAN single point, 2 runs (8 atoms): 21 s (50 k-points) and 29 s (200 k-points) on 4 vCPUs.", "Our DFT code, r²SCAN single point with band energies, 2 runs (8 atoms, 120 k-points): 11 s (bands at 5 k-points) and 71 s (bands at 180 k-points) on 4 vCPUs.", "Our DFT code, HSE06 single point with band energies (8 atoms, 75 k-points, bands at 1 k-point): 83 s on 16 vCPUs (AMD EPYC).", "Our DFT code, r²SCAN single point with band energies (8 atoms, 5×5×5 k-mesh, bands at 4 k-points): 10 s on 4 vCPUs (AMD EPYC 9R45).", "Our DFT code, r²SCAN DFPT permittivity and Born charges with their ground state (8 atoms, 48 k-points): 8.2 min on 4 vCPUs (Intel Xeon Platinum 8488C).", "Our DFT code, r²SCAN DFPT Γ-point phonons with their ground state (8 atoms, 48 k-points): 40 min on 4 vCPUs (Intel Xeon 6975P-C).", "pydefect, finite-size charge corrections, 13 runs: 2 s each on 4 vCPUs (AMD EPYC), summing to 26 s.", "Its runs, timed or not, include those on the perfect crystal, and any on an element, but not those behind its hull of competing phases."]}}